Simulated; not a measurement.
{"formula": "Tb3Ir3Ga8", "space_group": "Immm", "property": "plasma frequency and Fermi velocity", "method": {"name": "r²SCAN", "program": "Our DFT code and BoltzTraP2 26.3.1", "known_error": "In our tests on 28 metals, its plasma frequencies missed the measured ones by 13% in the median and were mostly too high, most of all in the magnets Fe and FeSn, at 1.7 and 2.6 times the measured."}, "notes": ["BoltzTraP2 interpolated the bands from 1031 irreducible k-points. The sums over the Fermi surface are at 300 K, without spin–orbit coupling. The plasma frequency is Drude's, unscreened. All electrons are taken to have one mean free path λ, which isn't calculated. Correlations that make electrons heavier are left out.", "The remaining notes are on the crystal's structure and ground state.", "Tb is calculated as trivalent, with its 4f electrons held in the core, so their moment and levels are left out. Its PAW file is pslibrary's, regenerated with an added f projector that was set by agreement with VASP.", "The ground state's values with spin–orbit coupling are our DFT code's without it, plus the changes that VASP finds in r²SCAN, since our DFT code can't add it with our PAW files that hold 4f electrons in the core."], "structure": {"cell": {"a": 4.176, "b": 9.774, "c": 12.304}, "sites": [["Tb", "2a", 0, 0, 0], ["Tb", "4i", 0, 0, 0.3299], ["Ir", "2d", 0.5, 0, 0.5], ["Ir", "4h", 0, 0.2218, 0.5], ["Ga", "8l", 0, 0.2844, 0.1227], ["Ga", "8l", 0, 0.37, 0.3301]], "relaxed_in": "r²SCAN", "starting_structure": "a calculated one from the Materials Project"}, "values": {"plasma_frequency_eV": 2.88, "rms_fermi_velocity_1e5_m_per_s": 3.6, "resistivity_times_mean_free_path_1e-16_ohm_m2": 23.4, "lowest_plasma_frequency_eV": 2.14, "highest_plasma_frequency_eV": 3.24, "resistivity_times_mean_free_path_along_best_axis_1e-16_ohm_m2": 19.7, "resistivity_times_mean_free_path_along_worst_axis_1e-16_ohm_m2": 35.5}, "ground_state": {"method": "r²SCAN", "program": "our DFT code", "energy_above_hull_meV_per_atom": 59, "magnetic_order_without_4f_moments": "none"}, "notes_on_the_results": {"notes": ["The plasma frequency is 3.24 eV along b, 3.14 along a and 2.14 along c, with a root mean square of 2.88. On their own k-mesh, these sums have 0.44 states per eV and atom at the Fermi level.", "The resistivity times λ is 19.7 × 10⁻¹⁶ Ω m² along b, 20.4 along a and 35.5 along c, with a harmonic mean of 23.4."]}, "run_times": {"this_property": ["Our DFT code, r²SCAN single point with band energies, 7 runs (14 atoms, 192 k-points): from 14 s (bands at 60 k-points) to 47 s (bands at 1,031 k-points) on 16 vCPUs (AMD EPYC), summing to 3.1 min.", "BoltzTraP2, band interpolation and Boltzmann transport, 4 runs (14 atoms, 7 bands): from 4 s (60 irreducible k-points) to 7 s (1,031 irreducible k-points) on 4 vCPUs (AMD EPYC), summing to 19 s.", "Together these used 51 vCPU-minutes."]}}